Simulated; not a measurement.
{"series": "Core levels after adsorption of AlCl3 on the bare nonpolar faces of hexagonal semiconductors", "what_changes": "the compound", "about": "These values are gathered from the members' own records, and the series may have further members that aren't given here. A pair of members is compared in the methods that have both. The methods disagree on it if two put it in opposite orders, each by more than any stated margin, and it's otherwise too close to tell if one is within that margin. Signs are counted likewise. A percentage is null where the mean size is within the margin. Agreement between methods doesn't show that they're right.", "quantities": [{"quantity": "Al 2p3/2 binding energy from the clean face's vacuum level, in eV", "methods_and_checks": ["Plane-wave PAW DFT in VASP 6.6.1, as the difference of total energies with and without a core hole, corrected on a surface for the hole's periodic images. Each functional takes the same structure, which r²SCAN+rVV10 in our DFT code relaxed, mostly from a learned potential's proposal. Each element's binding energies are tied to one measured line, so the functionals' agreement on their size shows little, and it's their changes between members that test them. The runs have a frozen core, and on our test molecules r²SCAN's 2p shifts of Al, Si, P and S were on average 6 to 7% larger than all-electron PySCF's, by up to 0.6 eV, and some metals' were off by as large a share or more. A small shift whose initial- and final-state parts nearly cancel can be off by a larger one. A member with unlike atoms of an element gives the sort that its note names. Unless the quantity names an element, that atom can be of another element from one member to the next, as the one that binds comes first. Outside metals each face has its own zero, its vacuum level, so a change of binding energy between faces includes that of their potentials, and spectra wouldn't show it as it stands. Members can differ in their site and coverage, and their own records have the known errors."], "members": [{"member": "bare AlN(10-10)", "note": "2p3/2 of Al in AlCl3, bonded to 3 Cl, and to 2 N and Al of the surface; its sort is unchecked against measurements", "r²SCAN": 80.26, "HSE06": 80.2, "PBEsol": 80.0}, {"member": "bare GaN(10-10)", "note": "2p3/2 of Al in AlCl3, bonded to 3 Cl, and to 2 N and Ga of the surface; its sort is unchecked against measurements", "r²SCAN": 80.1, "HSE06": 80.02, "PBEsol": 79.85}], "agreement": {"margin": 0.1, "all methods": {"on_each_member's_sign": {"agree": 2, "disagree": 0}, "on_each_pair's_order": {"agree": 1, "disagree": 0}}, "HSE06 against r²SCAN": {"on_each_member's_sign": {"agree": 2, "disagree": 0}, "on_each_pair's_order": {"agree": 1, "disagree": 0}, "mean_difference": -0.07, "mean_absolute_difference_as_percent_of_the_mean_size": 0.1, "mean_absolute_difference_in_changes_between_members_as_percent_of_their_mean_size": 12.5}, "PBEsol against r²SCAN": {"on_each_member's_sign": {"agree": 2, "disagree": 0}, "on_each_pair's_order": {"agree": 1, "disagree": 0}, "mean_difference": -0.255, "mean_absolute_difference_as_percent_of_the_mean_size": 0.3, "mean_absolute_difference_in_changes_between_members_as_percent_of_their_mean_size": 6.3}}}, {"quantity": "shift from free AlCl3's Al bonded to 3 Cl, in eV", "methods_and_checks": ["Plane-wave PAW DFT in VASP 6.6.1, as the difference of total energies with and without a core hole, corrected on a surface for the hole's periodic images. Each functional takes the same structure, which r²SCAN+rVV10 in our DFT code relaxed, mostly from a learned potential's proposal. Each element's binding energies are tied to one measured line, so the functionals' agreement on their size shows little, and it's their changes between members that test them. The runs have a frozen core, and on our test molecules r²SCAN's 2p shifts of Al, Si, P and S were on average 6 to 7% larger than all-electron PySCF's, by up to 0.6 eV, and some metals' were off by as large a share or more. A small shift whose initial- and final-state parts nearly cancel can be off by a larger one. A member with unlike atoms of an element gives the sort that its note names. Unless the quantity names an element, that atom can be of another element from one member to the next, as the one that binds comes first. Outside metals each face has its own zero, its vacuum level, so a change of binding energy between faces includes that of their potentials, and spectra wouldn't show it as it stands. Members can differ in their site and coverage, and their own records have the known errors."], "members": [{"member": "bare AlN(10-10)", "note": "2p3/2 of Al in AlCl3, bonded to 3 Cl, and to 2 N and Al of the surface; counted from free AlCl3's Al bonded to 3 Cl; its sort is unchecked against measurements", "r²SCAN": -2.37, "HSE06": -2.44, "PBEsol": -2.41}, {"member": "bare GaN(10-10)", "note": "2p3/2 of Al in AlCl3, bonded to 3 Cl, and to 2 N and Ga of the surface; counted from free AlCl3's Al bonded to 3 Cl; its sort is unchecked against measurements", "r²SCAN": -2.54, "HSE06": -2.62, "PBEsol": -2.55}], "agreement": {"margin": 0.1, "all methods": {"on_each_member's_sign": {"agree": 2, "disagree": 0}, "on_each_pair's_order": {"agree": 1, "disagree": 0}}, "HSE06 against r²SCAN": {"on_each_member's_sign": {"agree": 2, "disagree": 0}, "on_each_pair's_order": {"agree": 1, "disagree": 0}, "mean_difference": -0.075, "mean_absolute_difference_as_percent_of_the_mean_size": 3.1, "mean_absolute_difference_in_changes_between_members_as_percent_of_their_mean_size": 5.9}, "PBEsol against r²SCAN": {"on_each_member's_sign": {"agree": 2, "disagree": 0}, "on_each_pair's_order": {"agree": 1, "disagree": 0}, "mean_difference": -0.025, "mean_absolute_difference_as_percent_of_the_mean_size": 1.0, "mean_absolute_difference_in_changes_between_members_as_percent_of_their_mean_size": 17.6}}}, {"quantity": "Cl 2p3/2 binding energy from the clean face's vacuum level, in eV", "methods_and_checks": ["Plane-wave PAW DFT in VASP 6.6.1, as the difference of total energies with and without a core hole, corrected on a surface for the hole's periodic images. Each functional takes the same structure, which r²SCAN+rVV10 in our DFT code relaxed, mostly from a learned potential's proposal. Each element's binding energies are tied to one measured line, so the functionals' agreement on their size shows little, and it's their changes between members that test them. The runs have a frozen core, and on our test molecules r²SCAN's 2p shifts of Al, Si, P and S were on average 6 to 7% larger than all-electron PySCF's, by up to 0.6 eV, and some metals' were off by as large a share or more. A small shift whose initial- and final-state parts nearly cancel can be off by a larger one. A member with unlike atoms of an element gives the sort that its note names. Unless the quantity names an element, that atom can be of another element from one member to the next, as the one that binds comes first. Outside metals each face has its own zero, its vacuum level, so a change of binding energy between faces includes that of their potentials, and spectra wouldn't show it as it stands. Members can differ in their site and coverage, and their own records have the known errors."], "members": [{"member": "bare AlN(10-10)", "note": "2p3/2 of Cl in AlCl3, bonded to Al, and to Al of the surface; its sort is unchecked against measurements", "r²SCAN": 204.31, "HSE06": 204.23, "PBEsol": 204.31}, {"member": "bare GaN(10-10)", "note": "2p3/2 of Cl in AlCl3, bonded to Al, and to Ga of the surface; its sort is unchecked against measurements", "r²SCAN": 204.03, "HSE06": 203.96, "PBEsol": 204.05}], "agreement": {"margin": 0.1, "all methods": {"on_each_member's_sign": {"agree": 2, "disagree": 0}, "on_each_pair's_order": {"agree": 1, "disagree": 0}}, "HSE06 against r²SCAN": {"on_each_member's_sign": {"agree": 2, "disagree": 0}, "on_each_pair's_order": {"agree": 1, "disagree": 0}, "mean_difference": -0.075, "mean_absolute_difference_as_percent_of_the_mean_size": 0.0, "mean_absolute_difference_in_changes_between_members_as_percent_of_their_mean_size": 3.6}, "PBEsol against r²SCAN": {"on_each_member's_sign": {"agree": 2, "disagree": 0}, "on_each_pair's_order": {"agree": 1, "disagree": 0}, "mean_difference": 0.01, "mean_absolute_difference_as_percent_of_the_mean_size": 0.0, "mean_absolute_difference_in_changes_between_members_as_percent_of_their_mean_size": 7.1}}}, {"quantity": "shift from free AlCl3's Cl bonded to Al, in eV", "methods_and_checks": ["Plane-wave PAW DFT in VASP 6.6.1, as the difference of total energies with and without a core hole, corrected on a surface for the hole's periodic images. Each functional takes the same structure, which r²SCAN+rVV10 in our DFT code relaxed, mostly from a learned potential's proposal. Each element's binding energies are tied to one measured line, so the functionals' agreement on their size shows little, and it's their changes between members that test them. The runs have a frozen core, and on our test molecules r²SCAN's 2p shifts of Al, Si, P and S were on average 6 to 7% larger than all-electron PySCF's, by up to 0.6 eV, and some metals' were off by as large a share or more. A small shift whose initial- and final-state parts nearly cancel can be off by a larger one. A member with unlike atoms of an element gives the sort that its note names. Unless the quantity names an element, that atom can be of another element from one member to the next, as the one that binds comes first. Outside metals each face has its own zero, its vacuum level, so a change of binding energy between faces includes that of their potentials, and spectra wouldn't show it as it stands. Members can differ in their site and coverage, and their own records have the known errors."], "members": [{"member": "bare AlN(10-10)", "note": "2p3/2 of Cl in AlCl3, bonded to Al, and to Al of the surface; counted from free AlCl3's Cl bonded to Al; its sort is unchecked against measurements", "r²SCAN": -2.12, "HSE06": -2.2, "PBEsol": -2.13}, {"member": "bare GaN(10-10)", "note": "2p3/2 of Cl in AlCl3, bonded to Al, and to Ga of the surface; counted from free AlCl3's Cl bonded to Al; its sort is unchecked against measurements", "r²SCAN": -2.4, "HSE06": -2.47, "PBEsol": -2.39}], "agreement": {"margin": 0.1, "all methods": {"on_each_member's_sign": {"agree": 2, "disagree": 0}, "on_each_pair's_order": {"agree": 1, "disagree": 0}}, "HSE06 against r²SCAN": {"on_each_member's_sign": {"agree": 2, "disagree": 0}, "on_each_pair's_order": {"agree": 1, "disagree": 0}, "mean_difference": -0.075, "mean_absolute_difference_as_percent_of_the_mean_size": 3.3, "mean_absolute_difference_in_changes_between_members_as_percent_of_their_mean_size": 3.6}, "PBEsol against r²SCAN": {"on_each_member's_sign": {"agree": 2, "disagree": 0}, "on_each_pair's_order": {"agree": 1, "disagree": 0}, "mean_difference": 0.0, "mean_absolute_difference_as_percent_of_the_mean_size": 0.4, "mean_absolute_difference_in_changes_between_members_as_percent_of_their_mean_size": 7.1}}}, {"quantity": "shift from the substrate's own line, of a surface atom that the species has changed, in eV", "methods_and_checks": ["Plane-wave PAW DFT in VASP 6.6.1, as the difference of total energies with and without a core hole, corrected on a surface for the hole's periodic images. Each functional takes the same structure, which r²SCAN+rVV10 in our DFT code relaxed, mostly from a learned potential's proposal. Each element's binding energies are tied to one measured line, so the functionals' agreement on their size shows little, and it's their changes between members that test them. The runs have a frozen core, and on our test molecules r²SCAN's 2p shifts of Al, Si, P and S were on average 6 to 7% larger than all-electron PySCF's, by up to 0.6 eV, and some metals' were off by as large a share or more. A small shift whose initial- and final-state parts nearly cancel can be off by a larger one. A member with unlike atoms of an element gives the sort that its note names. Unless the quantity names an element, that atom can be of another element from one member to the next, as the one that binds comes first. Outside metals each face has its own zero, its vacuum level, so a change of binding energy between faces includes that of their potentials, and spectra wouldn't show it as it stands. Members can differ in their site and coverage, and their own records have the known errors."], "members": [{"member": "bare AlN(10-10)", "note": "2p3/2 of surface Al bonded to 3 N, and to Cl of the species; its sort is unchecked against measurements", "r²SCAN": 0.5, "HSE06": 0.52, "PBEsol": 0.47}, {"member": "bare GaN(10-10)", "note": "2p3/2 of surface Ga bonded to 3 N, and to Cl of the species; its sort is unchecked against measurements", "r²SCAN": 0.31, "HSE06": 0.34, "PBEsol": 0.28}], "agreement": {"margin": 0.1, "all methods": {"on_each_member's_sign": {"agree": 2, "disagree": 0}, "on_each_pair's_order": {"agree": 1, "disagree": 0}}, "HSE06 against r²SCAN": {"on_each_member's_sign": {"agree": 2, "disagree": 0}, "on_each_pair's_order": {"agree": 1, "disagree": 0}, "mean_difference": 0.025, "mean_absolute_difference_as_percent_of_the_mean_size": 6.2, "mean_absolute_difference_in_changes_between_members_as_percent_of_their_mean_size": 5.3}, "PBEsol against r²SCAN": {"on_each_member's_sign": {"agree": 2, "disagree": 0}, "on_each_pair's_order": {"agree": 1, "disagree": 0}, "mean_difference": -0.03, "mean_absolute_difference_as_percent_of_the_mean_size": 7.4, "mean_absolute_difference_in_changes_between_members_as_percent_of_their_mean_size": 0.0}}}]}